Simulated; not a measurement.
{"formula": "C16H28Cl2F6P2Pd", "space_group": "P-1", "property": "band gap", "method": {"name": "HSE06, without phonons or spin–orbit coupling, but for the values that name the coupling", "program": "dft", "known_error": ""}, "notes": ["If this gap lies between the filled and the empty d levels of Pd, excitations within that shell can absorb light far below it.", "Coordinates of k are in the reciprocal axes of the conventional cell."], "values": {"band_gap_eV": 3.99, "gap_type": "indirect, but nearly direct", "valence_top_at": "zone-boundary point k = (0.5, 0, 0)", "conduction_bottom_at": "zone-boundary point k = (0, 0, 0.5)", "least_direct_gap_eV": 4.02, "least_direct_gap_at": "zone-boundary point k = (0, 0, 0.5)", "band_gap_with_spin_orbit_eV": 3.96}, "structure": {"cell": {"a": 8.051, "b": 8.07, "c": 9.014, "alpha": 81.79, "beta": 77.78, "gamma": 70.93}, "sites": [["Pd", "1a", 0, 0, 0], ["C", "2i", 0.0883, 0.216, 0.6426], ["C", "2i", 0.068, 0.6578, 0.3381], ["C", "2i", 0.2158, 0.3752, 0.9086], ["C", "2i", 0.2436, 0.788, 0.6468], ["C", "2i", 0.3342, 0.2096, 0.8319], ["C", "2i", 0.3478, 0.8891, 0.6999], ["C", "2i", 0.4549, 0.2529, 0.6871], ["C", "2i", 0.4722, 0.7726, 0.8062], ["P", "2i", 0.195, 0.0829, 0.7959], ["H", "2i", 0.1296, 0.4639, 0.833], ["H", "2i", 0.133, 0.3439, 1.0142], ["H", "2i", 0.1617, 0.8666, 0.5642], ["H", "2i", 0.1555, 0.7445, 0.7426], ["H", "2i", 0.2995, 0.4459, 0.9351], ["H", "2i", 0.3379, 0.6719, 0.5936], ["H", "2i", 0.3774, 0.3301, 0.6008], ["H", "2i", 0.3962, 0.731, 0.9123], ["H", "2i", 0.4164, 0.1229, 0.9115], ["H", "2i", 0.4276, 0.939, 0.6007], ["H", "2i", 0.4406, 0.1619, 0.1658], ["H", "2i", 0.4427, 0.3446, 0.2507], ["H", "2i", 0.4689, 0.6692, 0.2853], ["H", "2i", 0.4484, 0.8646, 0.3611], ["Cl", "2i", 0.19, 1.0011, 0.1589], ["F", "2i", 0.1721, 0.1875, 0.497], ["F", "2i", 0.1461, 0.5628, 0.4497], ["F", "2i", 0.1637, 0.6123, 0.2049]], "relaxed_in": "r²SCAN+rVV10", "starting_structure": "a measured one from the Crystallography Open Database"}, "ground_state": {"method": "r²SCAN+rVV10", "program": "dft", "energy_above_hull_meV_per_atom": 191, "band_gap_eV": 2.77, "magnetic_order": "none"}, "notes_on_the_results": {"notes": ["The gap with spin–orbit coupling is HSE06's, less the 0.03 eV that the coupling takes from the gap in r²SCAN on this structure.", "The remaining notes are on the crystal's structure and ground state.", "Its volume ends 6% smaller than in the measured structure from which it began. The calculation leaves out thermal and zero-point expansion."]}, "run_times": {"this_property": ["HSE06 single point with band energies (55 atoms, 3×3×3 k-mesh, bands at 9 k-points): 56 s on 32 vCPUs (Intel Xeon).", "r²SCAN single point, 2 runs (55 atoms): 7 s (3×3×3 k-mesh) and 12 s (80 k-points) on 16 vCPUs (AMD EPYC).", "r²SCAN single point with band energies, 2 runs (55 atoms, 3×3×3 k-mesh): 16 s (bands at 88 k-points) and 17 s (bands at 107 k-points) on 16 vCPUs (AMD EPYC).", "r²SCAN+SOC single point with band energies (55 atoms, 3×3×3 k-mesh, with a search for the band edges over many further k-points): 23 s on 16 vCPUs (AMD EPYC).", "Together these used 50 vCPU-minutes.", "Of these, the runs added for a study of the band edges with spin–orbit coupling (methods run: r²SCAN, r²SCAN+SOC) used 20 vCPU-minutes.", "A calculation may also rest on runs that weren't added for it."]}}